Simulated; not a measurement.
{"formula": "Y2AgAu3Zn4", "space_group": "P-4m2", "property": "plasma frequency and Fermi velocity", "method": {"name": "r²SCAN", "program": "The DFT code and BoltzTraP2 26.3.1", "known_error": "In our tests on 28 metals, its plasma frequencies missed the measured ones by 13% in the median and were mostly too high, most of all in the magnets Fe and FeSn, at 1.7 and 2.6 times the measured."}, "notes": ["BoltzTraP2 interpolated the bands from 1734 irreducible k-points. The sums over the Fermi surface are at 300 K, without spin–orbit coupling. The plasma frequency is Drude's, unscreened. All electrons are taken to have one mean free path λ, which isn't calculated. Correlations that make electrons heavier are left out."], "values": {"plasma_frequency_eV": 5.49, "rms_fermi_velocity_1e5_m_per_s": 7.01, "resistivity_times_mean_free_path_1e-16_ohm_m2": 11.7, "lowest_plasma_frequency_eV": 4.22, "highest_plasma_frequency_eV": 6.03, "resistivity_times_mean_free_path_along_best_axis_1e-16_ohm_m2": 9.83, "resistivity_times_mean_free_path_along_worst_axis_1e-16_ohm_m2": 19.3}, "structure": {"cell": {"a": 4.075, "c": 11.581}, "sites": [["Y", "2g", 0, 0.5, 0.2553], ["Ag", "1a", 0, 0, 0], ["Au", "1b", 0.5, 0.5, 0], ["Au", "2g", 0, 0.5, 0.6442], ["Zn", "1c", 0.5, 0.5, 0.5], ["Zn", "1d", 0, 0, 0.5], ["Zn", "2g", 0, 0.5, 0.8612]], "relaxed_in": "r²SCAN", "starting_structure": "a calculated one from the Alexandria database"}, "ground_state": {"method": "r²SCAN", "program": "dft", "energy_above_hull_meV_per_atom": 45, "magnetic_order": "none"}, "notes_on_the_results": {"notes": ["The plasma frequency is 6.03 eV in the ab plane and 4.22 along c, with a root mean square of 5.49. On their own k-mesh, these sums have 0.45 states per eV and atom at the Fermi level.", "The resistivity times λ is 9.83 × 10⁻¹⁶ Ω m² in the ab plane and 19.3 along c, with a harmonic mean of 11.7."]}, "run_times": {"this_property": ["r²SCAN single point with band energies (10 atoms, 256 k-points, bands at 50 k-points): 28 s on 4 vCPUs (AMD EPYC).", "r²SCAN single point with band energies, 9 runs (10 atoms, 256 k-points): from 15 s (bands at 115 k-points) to 42 s (bands at 320 k-points) on 16 vCPUs (AMD EPYC), summing to 4.7 min.", "BoltzTraP2, band interpolation and Boltzmann transport, 5 runs (10 atoms, 9 bands): from 8 s (50 irreducible k-points) to 26 s (1,734 irreducible k-points) on 4 vCPUs (AMD EPYC), summing to 67 s.", "Together these used 82 vCPU-minutes."]}}